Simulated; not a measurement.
{"film": "Co", "face": "Co(0001)", "precursor": "CoCp(CO)2", "co_reactants": ["N2O"], "abbreviations": {"CpH": "cyclopentadiene, C5H6", "Cp": "cyclopentadienyl, C5H5"}, "about": "A calculated cycle of thermal atomic layer deposition (ALD), in growth on one face of the film itself, so it says nothing of nucleation on another material. Its values are calculated, and use a measurement only where they say so. The precursor and the process may never have been tried, and volatility wasn't calculated. * marks an adsorbed species, (g) a gas and (s) a solid. Formulas show which atoms are joined, and no multiple bonds.", "caveat": "In rev-vdW-DF2's tests of this slab with Cl, CO and an adatom, a finer k-mesh than the energies' moved an energy of adsorption by up to 0.02 eV (1.2%), a wider cell (where the site was the same) by 0.01 eV (0.7%), and more held layers by 0.02 eV (0.9%), where the percentages are of those energies' mean size. r²SCAN+rVV10 makes the clean slab a stronger magnet than rev-vdW-DF2 does (1.80 μB an atom against 1.67), and can stand apart on it: counted from CH₄ and H₂, it puts a C atom 0.67 eV higher, against at most 0.13 on the pure metals without spin.", "series": ["Thermal ALD on Co(0001) with N2O, in which the metal's precursor changes", "Thermal ALD on Co(0001) from CoCp(CO)2, in which the co-reactant changes", "Thermal ALD from CoCp(CO)2 and N2O, in which the film or its face changes"], "conditions": "CoCp(CO)2 at 10 Pa for 2 s, then N2O at 100 Pa for 10 s, each followed by 5 s in vacuum.", "method": {"slab": "The slab was cut from the crystal at rev-vdW-DF2's lattice (a = 2.478, c = 4.003 Å), and is 6.0 Å thick, with its lowest 50% of atoms held. It's a magnet in rev-vdW-DF2, with up to 1.7 μB on an atom, and the learned potentials that proposed its structures take no spin.", "dft": "Plane-wave PAW DFT in our DFT code. Each adsorbed fragment and each step was calculated alone on a slab about 11 to 14 Å wide. Learned potentials proposed poses and paths, and rev-vdW-DF2 gave the structures and the adsorbates' harmonic vibrations. r²SCAN+rVV10, optB88-vdW and RPBE are single points on those. optB88-vdW is close kin to rev-vdW-DF2, so their agreement shows little. RPBE has no dispersion, and can leave a molecule unbound on those structures, which acts as a false barrier to its landing, so its kinetics means little for bulky precursors.", "network": "The steps were listed by rule: the loss of each ligand, the scissions of small fragments, chosen transfers of H and of ligands, and the ways to volatile products. A step outside that list may be faster. A metal complex or silane that any of our cycles doses is taken only in the pose in which it lands, even where a step makes it on the face. Some have a form that is lower by 0.2 to about 2 eV, so such a step can be far too slow. A larger ligand breaks down only by the one or two routes that a rough search with the learned potential PET-MAD found easiest, and takes H in one order. That choice matters: for one Ru precursor, adding other cycles' carbon fragments cut the growth 7 to 600 times, and the precursor's own deposition thousands of times.", "rates": "Harmonic transition-state theory, on the adsorbates' own modes less a saddle's lowest, with those under 50 cm⁻¹ raised to that, and ideal gases with their full entropy. There's no tunnelling, and equivalent paths count once. Diffusion and a molecule's landing in its adsorbed state are assumed to have no barrier. An atom joins or leaves a solid, with no barrier, as a bare adatom. On a flat face a lone one usually lies well above the solid, so the last ligand may leave more easily at a real step or island. A metal atom can also do so with one of the face's O, as at a kink, and in a further run with one halogen. Either can give etching, which may or may not be real. Where DFT's layers of a compound film's own elements, or of Al or Zn, gather into islands, atoms also pass straight between those and the solids, which can speed etching as well as growth, though a step's values are a lone adatom's. Other atoms first have to leave theirs.", "simulation": "Our own mean-field rate equations, with 15 sites a nm² and nothing fitted to measurements, ran from the clean face for up to 100 cycles. Residues can go on building up for thousands, so even a growth that isn't marked as still changing may later fall, or stop. By-products never return, one with a metal, Si or B but no C or H leaves no faster than its vapour pressure in that functional allows (where it isn't also a reactant, and the calculated solids and 100 Pa of O2 can make it up; RPBE's is often many powers of ten above the others', and can give false etching), and the face keeps its structure. In a cycle, residues stay on top and block the face, and a solid that their chemical potentials favour is only noted. The precursor was also run by itself, on the steps that all its cycles on this face share, and once more with its metal's carbides, nitrides, oxides and phosphides free to grow and one atomic layer of the film within reach. Any carbon of its own can also become graphite, with no barrier, in a third such run, and in no other. In those three its own O, and its N except on a nitride, are crowded as its other fragments are. No other solid has a surface of its own, so the model can miss the growth of an oxide that ends a real window. The cycles ended sooner only where they repeated exactly, or were very slow to integrate. Any others are marked as still changing if their deposit varied by over 5% plus 0.005 atoms a nm² in the last 30, unless they swing. A swing's mean can depend on the time steps. Bare foreign adatoms that are under 1e-20 a site name no solid, unless the face also holds islands of them, or bare carbon chains.", "crowding": "A fragment's binding weakens as in DFT's layers of it, or of one with the same two or more atoms other than H, and steeply beyond the densest, which a small cell can make too sharp for a large ligand. Any other, and NH3, is raised by the layer's spreading pressure times its van der Waals footprint, and if it's volatile by at most its binding. Any attraction in DFT's layers is left out, unless single atoms gather into islands. A gas with a calculated vapour pressure counts as volatile above 1e-4 Pa, a sharp switch that can itself start or stop the growth. Only this cycle's own layers lend their curves, so another cycle on this face may crowd the same fragment differently. A molecule that may lie on top of the layer takes almost no room, so one that evaporates slowly can pile up past a layer. A metal complex's saddle is raised as its reactants are, and any other by the mean of its two sides. There are no hydrogen bonds between unlike species, so NH3 and H2O are hindered too much. In 5678 of our rev-vdW-DF2 calculations of a fragment or a saddle in a layer of another, made after this rule was chosen, the mean rise was 0.52 eV, and 0.80 eV by this rule, whose mean error was 0.50 eV (77% of the rises' mean size). 40% of those layers were of O, CO, Cl or F, and 75% on pure metals. A full layer can jam, since a step's products need their whole size in it, which can give a false lack of growth. Growth can be very sensitive to those sizes: making one residue 7% smaller cut one cycle's a hundredfold, and giving fragments that differ only in H their own sizes, in place of one, moved some onsets by over 200 K, in several functionals alike. The model also assumes that H crowds only H, that bare metal atoms crowd only each other, that a co-reactant's own O, N, halogen, Si, B, Al or Zn species crowd only each other (but for O beside a halide or oxide precursor), and that all the rest crowd each other. In DFT's layers those groups do crowd each other. The assumption stands in for a real layer's defects and for reactions on top of it, so the groups' amounts can add up to more than a real face holds. One further run has a single group. Where a layer was calculated in two cells, and its lone fragment binds more strongly in the wider one than in the narrower, that gain is left out, as is any smaller repulsion."}, "checks_against_measurements": ["This model missed our pass mark against published processes (70% of each outcome right, and temperatures within 50 K, better than guessing their median and 75% in order). So did an earlier version, whose cases guided its changes. It ran at its own doses, on flat faces, and is fitted to no case, but wasn't built blind to any. Growth counted, self-limited or not, at any temperature that the paper tried, unless one foreign solid stayed favoured. The figures are rev-vdW-DF2's. Its new cases are too few for a pass. Of 6 processes that grew the metal, it grew it in 3, but all of those are just old cases with one more dose. In 6 that grew an oxide or a nitride, it grew no metal, but nothing else either. For 7 precursors, its temperatures of decomposition were a mean 219 K from the published ones (42% of the absolute temperature; +162 K with its sign), or 120 K (23%; +40 K) if their carbon can become graphite, against 85 K for guessing their median. Many of the published ones are only upper bounds, and one is disputed. On the old cases, which are no test of the changes, it grew the metal in 19 of the 24 that did (RPBE in 4, and rev-vdW-DF2 in 2 if every adsorbate crowds every other), and wrongly in 3 of the 11 that didn't. It was off by 78 K (16%; +58 K) in 18 lowest reported temperatures of growth, against 47 K for guessing, and by 267 K (50%; +255 K) in 8 of decomposition, or 126 K (24%; +37 K) with graphite, against 86 K. Temperatures outside 50 to 650 °C count as those ends, and without graphite 9 of the 15 precursors didn't decompose below 650 °C. Most of the processes that grew the metal burn the ligands of Ru, Rh or Ir, and none confirms the model's growth from a chloride, or of a silicide or an aluminide.", "The model also missed our pass mark on published processes for Co, Cu, Ni, Pt, W and four nitrides, with no silicide or aluminide among them. They were listed beforehand, but the model was then changed after runs on closely related cycles, and a few weren't calculated. In rev-vdW-DF2 it grew the metal in 13 of 15 that did (7 if every adsorbate crowds every other, and 4 in RPBE), though two of those were only a Cu precursor's own decomposition. The count stayed at 13 until more of nitrogen's steps were added, which made it 14, but that came after these results had been seen, so the gain is no test. It grew the metal in just 2 of 12 more that had been set aside as poorer tests. It grew a conducting nitride in 2 of 10 that did, and only from 450 °C. Of 28 that gave an oxide, another nitride or nothing, it wrongly grew the conductor in 11 (4 with that crowding), and nothing in 14. With O₂ or O₃ as the only co-reactant, all 12 processes of Co, Cu, Ni and W really gave oxides, but it gave the metal in 7. It was off by a mean 122 K (23% of the absolute temperature; +89 K with its sign) in 11 lowest reported temperatures of growth, most of all on the nitrides, against 79 K for guessing their median. In 11 temperatures of decomposition, many only bounds and none on Cu or Ni, it was off by 264 K (51%; +264 K), or 135 K (26%; +84 K) with graphite, against 66 K. Those figures count as 650 °C the 2 that didn't grow below that, and the 7 that didn't decompose (1 with graphite).", "Against the tabulated enthalpies of 26 whole reactions of 12 precursors (halides, carbonyls and RuO₄), for each molecule of precursor, the mean absolute error was 1.57 eV (47% of the mean size) in rev-vdW-DF2, 1.59 (47%) in r²SCAN+rVV10, 1.94 (57%) in optB88-vdW and 1.76 (52%) in RPBE. Every one was too far uphill in every method, so the methods' spread doesn't show this error. VASP repeated three of them in all but RPBE, and was a further 0.05 to 0.36 eV uphill (2% to 13% of the error). In rev-vdW-DF2, 93 differences between them of over 0.3 eV (5.1 on average) were 15% off, and 95% had the right sign. So rev-vdW-DF2 missed our pass mark (0.5 eV and 15%). For 3 that burn two precursors' ligands, the mean absolute error was 5.53 eV (8.9% of the mean size) in rev-vdW-DF2, 4.46 (7.1%) in r²SCAN+rVV10, 5.67 (9.1%) in optB88-vdW and 4.88 (7.8%) in RPBE. So rev-vdW-DF2 missed our pass mark (the same).", "Against 15 barriers of small molecules on Ru, Rh, Ir and NiAl, derived from measurements (three are those of functionals that match molecular beams, one of them RPBE), the mean absolute error was 0.41 eV (46% of the mean size) in rev-vdW-DF2, 0.50 (55%) in r²SCAN+rVV10, 0.35 (39%) in optB88-vdW and 0.16 (18%) in RPBE. On average rev-vdW-DF2 put the 7 from the gas 0.56 eV (77%) too low, the 5 splittings on the surface 0.29 eV (31%) too low and the 3 recombinations 0.28 eV (22%) too high. In rev-vdW-DF2, 29 differences between them of over 0.2 eV (0.87 on average) were 58% off, and 86% had the right sign. So rev-vdW-DF2 missed our pass mark (0.2 eV and 25%, with differences under 50% off and 85% right in sign). RPBE met it. Trends between faces are barely tested. No measured case had a halogen, a precursor or a large ligand, or was on Mo or a silicide.", "Against 9 binding energies of H, O and small molecules on Ru, Rh and Ir, derived from measurements, the mean absolute error was 0.33 eV (29% of the mean size) in rev-vdW-DF2, 0.49 (43%) in r²SCAN+rVV10, 0.33 (29%) in optB88-vdW and 0.29 (25%) in RPBE. In rev-vdW-DF2, all of them were too strong. RPBE's error is mostly that of NH₃ and two alkanes, which it binds too weakly or not at all. In rev-vdW-DF2, 7 differences between them of over 0.2 eV (0.61 on average) were 25% off, and 100% had the right sign. So rev-vdW-DF2 missed our pass mark (0.2 eV and 25%, with differences under 50% off and 85% right in sign). Trends between faces are barely tested. No measured case had a halogen, a precursor or a large ligand, or was on Mo or a compound."], "this_network": {"fragments": 90, "steps": {"with a saddle": 148, "with no saddle on their lowest proposed path": 2, "with an estimated top": 6}, "layers": 18}, "how_steps_are_given": "Each functional's list is the reaction energy and the barrier (electronic, in eV), and log10 of the rate constant per second at 200, 300 and 400 °C. All are for the bare face, and count from reactants that lie apart, so crowding changes them. A rate is the constant times each reactant's coverage, and a landing's is for one site at its dose's pressure. The bonds and the prefactor are rev-vdW-DF2's, and the prefactor goes with the electronic barrier at 300 °C. The lists of fastest steps rank only scissions, chosen transfers and desorption, and not additions or most other reverse steps, which may be faster.", "cycle": {"simulation": "rev-vdW-DF2's at 350 °C", "outcome": "self-limited growth", "its last cycle's balance for each Co atom, to two figures, without traces but with side reactions, which an endless supply of gas can make huge": "CoCp(CO)2(g) + 10 N2O(g) → Co(s) + 5.3 CO2(g) + 0.095 HCN(g) + 1.4 CO(g) + 2.3 H2(g) + 10 N2(g)", "route": "One closed route along that cycle's net flows, for one unit of Co. Others run beside it, so its net reaction needn't be the balance.", "net": {"reaction": "CoCp(CO)2(g) + 12 N2O(g) → Co(s) + 7 CO2(g) + 5/2 H2(g) + 12 N2(g)", "electronic energy, and free energy at 200, 300 and 400 °C with each gas at 1 bar, in eV": {"rev-vdW-DF2": [-28.29, -34.79, -35.95, -37.14], "r²SCAN+rVV10": [-29.72, -36.22, -37.38, -38.57], "optB88-vdW": [-29.43, -35.93, -37.09, -38.28], "RPBE": [-29.39, -35.89, -37.05, -38.24]}, "agreement": "The functionals agree on the sign at 300 °C, where they differ by up to 1.43 eV, or 4% of its mean size.", "by_other_methods": {"about": "Enthalpy at 298 K, partly from measurement. The gases and the solid's free atoms are in each method, in Gaussians, with rev-vdW-DF2's vibrations. The atoms condense by their elements' measured enthalpies of sublimation (CRC Handbook, 2000), and a compound forms from its elements in rev-vdW-DF2. It has no spin–orbit coupling, whose lowering of a heavy atom would put deposition further downhill. No rate or simulation uses it. Against the tabulated enthalpies of 12 reductions of gaseous halides and oxides by H₂, the mean absolute error was 0.46 eV (20% of the mean size) in ωB97M-V, 0.55 (23%) in ωB97M(2) and 0.35 (15%) in CCSD(T). So ωB97M-V missed our pass mark (0.5 eV and 15%). On the 26 reactions by which the slabs' methods were checked, the mean absolute error was 0.72 eV (21% of the mean size) in ωB97M-V, 0.85 (25%) in ωB97M(2) and 0.32 (9.4%) in CCSD(T). On the 3 that burn ligands, the mean absolute error was 1.68 eV (2.7% of the mean size) in ωB97M-V, 1.68 (2.7%) in ωB97M(2) and 0.32 (2.1%) in CCSD(T) (on the 1 that gave a value). No scored case had Rh or Ir. The double hybrid ωB97M(2) can break down on Ni and Co complexes: it gives 4.0 eV for Ni(CO)4 → Ni + 4 CO, over twice CCSD(T)'s 1.9. No scored case had Co.", "enthalpy_at_25_°C_eV": {"ωB97M-V": -38.27, "ωB97M(2)": -34.91}}}, "doses": [{"dose": "CoCp(CO)2", "sum": "CoCp(CO)2(g) + 2 O* → Co(s) + CCHCC* + 2 CO2(g) + 2 H2(g) + C*", "steps": [{"step": "CoCp(CO)2(g) → CoCp(CO)2*", "rev-vdW-DF2": [-2.57, 0.0, 3.8, 3.7, 3.7], "r²SCAN+rVV10": [-2.7, 0.0, 3.8, 3.7, 3.7], "optB88-vdW": [-2.45, 0.0, 3.8, 3.7, 3.7], "RPBE": [-0.46, 0.0, 2.6, 1.9, 1.4]}, {"step": "CoCp(CO)2* → CoCp(CO)* + CO*", "rev-vdW-DF2": [-0.28, 0.16, 11.4, 11.7, 11.9], "r²SCAN+rVV10": [-0.15, 0.21, 10.9, 11.3, 11.5], "optB88-vdW": [-0.33, 0.13, 11.7, 12.0, 12.1], "RPBE": [-0.56, 0.12, 11.9, 12.1, 12.2], "bonds_at_the_saddle": "Co–C 2.24 Å", "log10_prefactor": 13.1}, {"step": "CoCp(CO)* → Co(Cp)* + CO*", "rev-vdW-DF2": [0.2, 0.35, 9.2, 9.9, 10.4], "r²SCAN+rVV10": [0.2, 0.41, 8.5, 9.3, 9.9], "optB88-vdW": [0.16, 0.29, 9.8, 10.4, 10.8], "RPBE": [0.03, 0.27, 10.1, 10.6, 11.0], "bonds_at_the_saddle": "Co–C 2.51 Å", "log10_prefactor": 13.0}, {"step": "Co(Cp)* → Co* + (Cp)*", "rev-vdW-DF2": [0.11, 0.52, 7.3, 8.1, 8.6], "r²SCAN+rVV10": [0.1, 0.55, 7.0, 7.9, 8.5], "optB88-vdW": [0.24, 0.66, 5.8, 6.9, 7.6], "RPBE": [0.72, 1.23, -0.3, 1.8, 3.3], "bonds_at_the_saddle": "Co–C 2.63 Å", "log10_prefactor": 12.6}, {"step": "(Cp)* → CHCHCHCHCH*", "rev-vdW-DF2": [0.26, 0.79, 4.8, 6.2, 7.1], "r²SCAN+rVV10": [0.16, 0.94, 3.3, 4.9, 6.0], "optB88-vdW": [0.36, 0.86, 4.1, 5.6, 6.6], "RPBE": [0.47, 0.93, 3.3, 4.9, 6.1], "bonds_at_the_saddle": "C–C 2.02 Å", "log10_prefactor": 13.1}, {"step": "CHCHCHCHCH* → CHCHCHCHC* + H*", "rev-vdW-DF2": [-0.18, 0.32, 10.5, 11.0, 11.4], "r²SCAN+rVV10": [0.11, 0.69, 6.6, 7.8, 8.6], "optB88-vdW": [-0.21, 0.32, 10.5, 11.0, 11.4], "RPBE": [-0.18, 0.37, 10.0, 10.6, 11.0], "bonds_at_the_saddle": "C–H 1.63 Å", "log10_prefactor": 13.9}, {"step": "CHCHCHCHC* → CHCHCCHC* + H*", "rev-vdW-DF2": [0.07, 0.57, 8.5, 9.3, 9.9], "r²SCAN+rVV10": [0.12, 0.66, 7.5, 8.5, 9.2], "optB88-vdW": [0.15, 0.66, 7.5, 8.5, 9.2], "RPBE": [0.22, 0.74, 6.7, 7.8, 8.6], "bonds_at_the_saddle": "C–H 1.63 Å", "log10_prefactor": 14.3}, {"step": "CHCHCCHC* → CHCCHC* + CH*", "rev-vdW-DF2": [0.11, 1.13, 1.8, 3.9, 5.3], "r²SCAN+rVV10": [0.35, 1.35, -0.5, 1.9, 3.6], "optB88-vdW": [0.16, 1.21, 1.0, 3.2, 4.7], "RPBE": [0.17, 1.21, 0.9, 3.1, 4.7], "bonds_at_the_saddle": "C–C 1.97 Å", "log10_prefactor": 13.8}, {"step": "CHCCHC* → CCHCC* + H*", "rev-vdW-DF2": [0.37, 1.17, 2.4, 4.4, 5.8], "r²SCAN+rVV10": [0.25, 1.31, 0.9, 3.1, 4.7], "optB88-vdW": [0.38, 1.19, 2.2, 4.2, 5.6], "RPBE": [0.41, 1.26, 1.5, 3.6, 5.1], "bonds_at_the_saddle": "C–H 1.69 Å", "log10_prefactor": 14.7}, {"step": "CO* + O* → CO2*", "times": "2", "rev-vdW-DF2": [1.2, 1.43, -2.2, 0.5, 2.4], "r²SCAN+rVV10": [1.07, 1.16, 0.7, 2.8, 4.4], "optB88-vdW": [1.15, 1.41, -2.0, 0.6, 2.5], "RPBE": [0.49, 1.3, -0.8, 1.6, 3.3], "bonds_at_the_saddle": "O–C 1.59 Å", "log10_prefactor": 13.0}, {"step": "CO2* → CO2(g)", "times": "2", "rev-vdW-DF2": [0.16, 0.16, 12.5, 12.6, 12.7], "r²SCAN+rVV10": [0.23, 0.23, 11.7, 12.0, 12.1], "optB88-vdW": [0.21, 0.21, 11.9, 12.1, 12.3], "RPBE": [-0.07, 0.0, 13.0, 13.1, 13.1], "log10_prefactor": 14.0}, {"step": "CH* → C* + H*", "rev-vdW-DF2": [0.28, 1.03, 3.3, 5.1, 6.3], "r²SCAN+rVV10": [0.4, 1.22, 1.3, 3.4, 4.9], "optB88-vdW": [0.33, 1.09, 2.7, 4.5, 5.9], "RPBE": [0.44, 1.2, 1.6, 3.6, 5.1], "bonds_at_the_saddle": "C–H 1.66 Å", "log10_prefactor": 14.2}, {"step": "2 H* → H2*, with no saddle by assumption", "times": "2", "note": "Many starts of H2* fell apart as they relaxed on the learned potential PET-MAD, so the simulation lets it split and rejoin with no saddle, beside any path that has one. DFT didn't test that.", "reaction_energy_eV": {"rev-vdW-DF2": 0.81, "r²SCAN+rVV10": 0.94, "optB88-vdW": 0.78, "RPBE": 0.78}}, {"step": "H2* → H2(g)", "times": "2", "rev-vdW-DF2": [0.29, 0.29, 11.6, 12.0, 12.3], "r²SCAN+rVV10": [0.34, 0.34, 11.0, 11.6, 11.9], "optB88-vdW": [0.22, 0.22, 12.4, 12.7, 12.9], "RPBE": [0.02, 0.02, 13.0, 13.1, 13.1], "log10_prefactor": 14.6}, {"step": "Co* → Co(s)", "reaction_energy_eV": {"rev-vdW-DF2": -1.03, "r²SCAN+rVV10": -0.95, "optB88-vdW": -0.98, "RPBE": -0.94}}]}, {"dose": "N2O", "sum": "CCHCC* + 12 N2O(g) + C* → 5 CO2(g) + 1/2 H2(g) + 12 N2(g) + 2 O*", "steps": [{"step": "CCHCC* → CHC* + C2*", "rev-vdW-DF2": [0.23, 1.18, 1.1, 3.3, 4.8], "r²SCAN+rVV10": [0.07, 1.17, 1.2, 3.4, 4.9], "optB88-vdW": [0.24, 1.2, 0.9, 3.1, 4.6], "RPBE": [0.28, 1.25, 0.4, 2.7, 4.3], "bonds_at_the_saddle": "C–C 1.99 Å", "log10_prefactor": 13.7}, {"step": "N2O(g) → N2O*", "times": "12", "rev-vdW-DF2": [-0.82, 0.0, 5.1, 5.0, 5.0], "r²SCAN+rVV10": [-0.93, 0.0, 5.1, 5.0, 5.0], "optB88-vdW": [-0.82, 0.0, 5.1, 5.0, 5.0], "RPBE": [0.28, 0.28, -1.3, -0.7, -0.3]}, {"step": "N2O* → N2* + O*", "times": "12", "rev-vdW-DF2": [-2.8, 0.04, 12.1, 12.2, 12.2], "r²SCAN+rVV10": [-2.91, 0.0, 12.9, 12.8, 12.8], "optB88-vdW": [-2.91, 0.04, 12.1, 12.2, 12.2], "RPBE": [-3.05, 0.06, 11.8, 12.0, 12.0], "bonds_at_the_saddle": "N–O 1.44 Å", "log10_prefactor": 12.5}, {"step": "CHC* → CH* + C*", "rev-vdW-DF2": [0.49, 1.36, -1.0, 1.4, 3.2], "r²SCAN+rVV10": [1.23, 1.84, -6.2, -2.9, -0.5], "optB88-vdW": [0.47, 1.36, -1.1, 1.3, 3.1], "RPBE": [0.66, 1.48, -2.4, 0.3, 2.2], "bonds_at_the_saddle": "C–C 1.91 Å", "log10_prefactor": 13.3}, {"step": "C2* + O* → CCO*", "rev-vdW-DF2": [-0.07, 1.82, -6.0, -2.6, -0.3], "r²SCAN+rVV10": [0.1, 2.09, -8.9, -5.0, -2.3], "optB88-vdW": [-0.12, 1.86, -6.3, -2.9, -0.5], "RPBE": [-0.59, 1.84, -6.2, -2.8, -0.4], "bonds_at_the_saddle": "C–O 1.77 Å", "log10_prefactor": 13.4}, {"step": "CCO* → CO* + C*", "rev-vdW-DF2": [-0.18, 0.66, 6.0, 7.2, 8.0], "r²SCAN+rVV10": [0.4, 1.04, 1.9, 3.8, 5.1], "optB88-vdW": [-0.12, 0.72, 5.4, 6.6, 7.5], "RPBE": [0.2, 0.88, 3.6, 5.2, 6.3], "bonds_at_the_saddle": "C–C 1.79 Å", "log10_prefactor": 12.9}, {"step": "N2* → N2(g)", "times": "12", "rev-vdW-DF2": [0.58, 0.58, 9.7, 10.6, 11.2], "r²SCAN+rVV10": [0.59, 0.59, 9.5, 10.5, 11.1], "optB88-vdW": [0.57, 0.57, 9.7, 10.6, 11.2], "RPBE": [0.12, 0.12, 13.0, 13.1, 13.1], "log10_prefactor": 15.7}, {"step": "CH* + O* → HCO*", "rev-vdW-DF2": [0.82, 1.47, -2.3, 0.4, 2.4], "r²SCAN+rVV10": [0.61, 1.36, -1.2, 1.3, 3.1], "optB88-vdW": [0.83, 1.5, -2.7, 0.1, 2.1], "RPBE": [0.67, 1.46, -2.2, 0.5, 2.4], "bonds_at_the_saddle": "C–O 1.78 Å", "log10_prefactor": 13.3}, {"step": "HCO* → CO* + H*", "rev-vdW-DF2": [-1.08, 0.18, 11.8, 12.1, 12.3], "r²SCAN+rVV10": [-1.0, 0.28, 10.7, 11.2, 11.5], "optB88-vdW": [-1.05, 0.18, 11.8, 12.0, 12.3], "RPBE": [-1.19, 0.15, 12.1, 12.3, 12.5], "bonds_at_the_saddle": "C–H 1.12 Å", "log10_prefactor": 13.6}, {"step": "C* + O* → CO*", "times": "3", "rev-vdW-DF2": [-0.54, 1.74, -5.0, -1.8, 0.5], "r²SCAN+rVV10": [-0.79, 1.6, -3.5, -0.6, 1.5], "optB88-vdW": [-0.55, 1.76, -5.2, -1.9, 0.4], "RPBE": [-0.97, 1.66, -4.1, -1.0, 1.1], "bonds_at_the_saddle": "C–O 1.80 Å", "log10_prefactor": 13.5}, {"step": "CO* + O* → CO2*", "times": "5", "values": "as above"}, {"step": "CO2* → CO2(g)", "times": "5", "values": "as above"}, {"step": "2 H* → H2*, with no saddle by assumption", "times": "1/2", "values": "as above"}, {"step": "H2* → H2(g)", "times": "1/2", "values": "as above"}]}]}, "competing_reactions": {"fastest_steps_of_each_reactant_and_ligand": {"CoCp(CO)2*": [{"step": "CoCp(CO)2* → CoCp(CO)* + CO*", "values": "as above"}, {"step": "CoCp(CO)2* → Co(cyclo[CCHCHCHCH])(CO)2* + H*", "rev-vdW-DF2": [-0.09, 0.84, 5.9, 7.3, 8.2], "r²SCAN+rVV10": [-0.01, 0.93, 5.1, 6.5, 7.6], "optB88-vdW": [0.01, 0.95, 4.8, 6.3, 7.4], "RPBE": [0.47, 1.12, 3.0, 4.9, 6.1], "bonds_at_the_saddle": "C–H 1.59 Å", "log10_prefactor": 14.7}, {"step": "CoCp(CO)2* + O* → CoCp(CO)* + CO2*", "note": "Its top isn't a converged saddle, but is held where a learned potential's was.", "rev-vdW-DF2": [0.91, 0.94, 3.2, 5.0, 6.2], "r²SCAN+rVV10": [0.93, 0.93, 4.6, 6.2, 7.3], "optB88-vdW": [0.82, 0.89, 3.7, 5.4, 6.6], "RPBE": [-0.07, 0.63, 6.5, 7.7, 8.6], "log10_prefactor": 13.3}, {"step": "CoCp(CO)2* → CoCp(CO)2(g)", "rev-vdW-DF2": [2.57, 2.57, -8.3, -3.6, -0.3], "r²SCAN+rVV10": [2.7, 2.7, -9.7, -4.7, -1.3], "optB88-vdW": [2.45, 2.45, -7.0, -2.5, 0.6], "RPBE": [0.46, 0.46, 13.0, 13.1, 13.1], "log10_prefactor": 19.0}], "N2O*": [{"step": "N2O* → N2* + O*", "values": "as above"}, {"step": "N2O* → NO* + N*", "rev-vdW-DF2": [-1.77, 0.32, 9.4, 10.0, 10.4], "r²SCAN+rVV10": [-1.06, 0.68, 5.6, 6.8, 7.7], "optB88-vdW": [-1.74, 0.32, 9.4, 10.0, 10.4], "RPBE": [-1.63, 0.38, 8.7, 9.4, 9.9], "bonds_at_the_saddle": "N–N 1.75 Å", "log10_prefactor": 12.8}, {"step": "N2O* → N2O(g)", "rev-vdW-DF2": [0.82, 0.82, 7.7, 9.2, 10.2], "r²SCAN+rVV10": [0.93, 0.93, 6.4, 8.2, 9.3], "optB88-vdW": [0.82, 0.82, 7.7, 9.2, 10.2], "RPBE": [-0.28, 0.0, 13.0, 13.1, 13.1], "log10_prefactor": 16.4}], "(Cp)*": [{"step": "(Cp)* → CHCHCHCHCH*", "values": "as above"}, {"step": "(Cp)* → cyclo[CCHCHCHCH]* + H*", "rev-vdW-DF2": [0.62, 1.12, 3.0, 4.9, 6.2], "r²SCAN+rVV10": [0.69, 1.36, 0.4, 2.7, 4.4], "optB88-vdW": [0.66, 1.16, 2.5, 4.5, 5.8], "RPBE": [0.69, 1.21, 2.0, 4.0, 5.5], "bonds_at_the_saddle": "C–H 1.81 Å", "log10_prefactor": 14.7}, {"step": "(Cp)* + O* → cyclo[CCHCHCHCH]* + OH*", "rev-vdW-DF2": [0.93, 1.4, -0.5, 1.8, 3.5], "r²SCAN+rVV10": [0.81, 1.21, 1.5, 3.5, 5.0], "optB88-vdW": [0.95, 1.45, -1.1, 1.4, 3.2], "RPBE": [0.93, 1.43, -0.8, 1.6, 3.3], "bonds_at_the_saddle": "C–H 1.54 Å, H–O 1.16 Å", "log10_prefactor": 14.2}], "CO*": [{"step": "CO* → CO(g)", "rev-vdW-DF2": [1.79, 1.79, -2.8, 0.4, 2.6], "r²SCAN+rVV10": [1.69, 1.69, -1.8, 1.2, 3.3], "optB88-vdW": [1.71, 1.71, -2.0, 1.0, 3.2], "RPBE": [1.22, 1.22, 3.2, 5.3, 6.8], "log10_prefactor": 16.1}, {"step": "CO* → C* + O*", "rev-vdW-DF2": [0.54, 2.28, -11.9, -7.7, -4.8], "r²SCAN+rVV10": [0.79, 2.39, -13.0, -8.7, -5.6], "optB88-vdW": [0.55, 2.31, -12.1, -7.9, -5.0], "RPBE": [0.97, 2.62, -15.5, -10.7, -7.3], "bonds_at_the_saddle": "C–O 1.80 Å", "log10_prefactor": 12.4}]}, "the_precursor_alone": {"about": "One dose and purge of the precursor on the clean face at 400 °C, in rev-vdW-DF2's simulation.", "gases_given_off_less_taken_up_per_nm2": {"CO(g)": 6.7, "H2(g)": 6.7, "CoCp(CO)2(g)": -3.4, "C2H2(g)": 0.14, "CpH(g)": 0.016}, "left_on_each_nm2": {"C*": 4.0, "CCHCC*": 3.1}, "one_of_its_routes": "CoCp(CO)2(g) → Co(s) + CCHCC* + 2 CO(g) + 2 H2(g) + C*", "steps": [{"step": "CoCp(CO)2(g) → CoCp(CO)2*", "values": "as above"}, {"step": "CoCp(CO)2* → CoCp(CO)* + CO*", "values": "as above"}, {"step": "CoCp(CO)* → Co(Cp)* + CO*", "values": "as above"}, {"step": "Co(Cp)* → Co* + (Cp)*", "values": "as above"}, {"step": "(Cp)* → CHCHCHCHCH*", "values": "as above"}, {"step": "CHCHCHCHCH* → CHCHCHCHC* + H*", "values": "as above"}, {"step": "CHCHCHCHC* → CHCHCCHC* + H*", "values": "as above"}, {"step": "CHCHCCHC* → CHCCHC* + CH*", "values": "as above"}, {"step": "CHCCHC* → CCHCC* + H*", "values": "as above"}, {"step": "CO* → CO(g)", "times": "2", "values": "as above"}, {"step": "CH* → C* + H*", "values": "as above"}, {"step": "2 H* → H2*, with no saddle by assumption", "times": "2", "values": "as above"}, {"step": "H2* → H2(g)", "times": "2", "values": "as above"}, {"step": "Co* → Co(s)", "values": "as above"}]}, "by_thermodynamics": {"about": "Each reactant's most favourable overall reaction by itself or with the film, whatever its rate, among the calculated solids and this network's gases, by rev-vdW-DF2's free energy at 300 °C.", "CoCp(CO)2": {"reaction": "CoCp(CO)2(g) → Co(s) + 19/4 C(s) + CO2(g) + 5/4 CH4(g)", "electronic energy, and free energy at 200, 300 and 400 °C with each gas at 1 bar, in eV": {"rev-vdW-DF2": [-3.09, -3.58, -3.67, -3.76], "r²SCAN+rVV10": [-3.39, -3.88, -3.97, -4.06], "optB88-vdW": [-3.12, -3.61, -3.7, -3.79], "RPBE": [-2.35, -2.84, -2.94, -3.02]}, "agreement": "The functionals agree on the sign at 300 °C, where they differ by up to 1.03 eV, or 29% of its mean size."}, "N2O": {"reaction": "3/4 Co(s) + N2O(g) → 1/4 Co3O4(s) + N2(g)", "electronic energy, and free energy at 200, 300 and 400 °C with each gas at 1 bar, in eV": {"rev-vdW-DF2": [-2.32, -2.25, -2.23, -2.21], "r²SCAN+rVV10": [-2.92, -2.85, -2.83, -2.81], "optB88-vdW": [-2.59, -2.52, -2.5, -2.48], "RPBE": [-1.91, -1.84, -1.82, -1.8]}, "agreement": "The functionals agree on the sign at 300 °C, where they differ by up to 1.01 eV, or 43% of its mean size."}}, "decomposition_in_the_gas": {"method": "Single points in Gaussian bases in our DFT code, on PBE0-D3(BJ) structures, for the single steps that a search with the learned potential OrbMol-v2 found likeliest. Saddles have transition-state theory's rates, and bonds that break without one a ceiling, from rejoining at every collision. The rates are for 10 Pa of the vapour in 100 Pa of N2, and are forward ones alone, so less is lost where the products rejoin. Surfaces, chains and routes of several steps aren't counted, and can be far faster. Against 5 measured rates of silanes' and aluminium alkyls' eliminations at high pressure, the rates were off by a mean factor of 18.1 in ωB97M-V, 19.8 in PBE0-D3(BJ) and 86.0 in r²SCAN-D4. As free-energy barriers, in ωB97M-V, 8 differences between them of over 0.2 eV (0.68 on average) were 29% off, and 100% had the right sign. So ωB97M-V missed our pass mark (tenfold, with differences under 50% off and 85% right in sign). No transition metal's rate was checked, nor the slowing at low pressure. These rates aren't in the simulation.", "CoCp(CO)2": {"fastest_at_400_°C": "CoCp(CO)2 → CoCp(CO) + CO", "doubts": ["Some of these results are doubtful; see the notes after them."], "log10 of a ceiling on the calculated channels' forward rate per second at 200, 300 and 400 °C": {"ωB97M-V": [4.1, 5.4, 6.0], "PBE0-D3(BJ)": [2.8, 4.5, 5.5], "r²SCAN-D4": [-2.6, 1.0, 3.4], "ωB97M(2)": [-14.5, -8.8, -4.8], "CCSD(T)": [-1.1, 2.2, 4.2]}, "notes_on_the_results": {"doubts": ["The fastest channel, CoCp(CO)2 → CoCp(CO) + CO, needs a change of spin, so its real rate may be lower by many powers of ten.", "ωB97M-V's energy of CoCp(CO)2 → CoCp(CO) + CO is 66 kJ/mol below CCSD(T)'s 187 (both electronic), so the main value is unsure.", "The energy of CoCp(CO)2 → CoCp(CO) + CO by ωB97M(2) lies 108 kJ/mol outside the other functionals' 121 to 201 (all electronic). Either side may be wrong."]}}, "N2O": {"fastest_at_400_°C": "N2O → N2 + O", "doubts": ["Some of these results are doubtful; see the notes after them."], "log10 of a ceiling on the calculated channels' forward rate per second at 200, 300 and 400 °C": {"ωB97M-V": [-8.2, -5.2, -3.2], "PBE0-D3(BJ)": [-12.3, -8.5, -5.9], "r²SCAN-D4": [-14.2, -10.2, -7.3], "ωB97M(2)": [-8.5, -5.5, -3.4], "CCSD(T)": [-7.4, -4.6, -2.6]}, "notes_on_the_results": {"doubts": ["The fastest channel, N2O → N2 + O, needs a change of spin, so its real rate may be lower by many powers of ten."]}}}}, "simulated_growth": {"about": "Simulated every 25 °C. Growth is the metal's atoms a nm² in the last cycle, and counts from 0.15. It's unlimited, as in chemical vapour deposition, if it's over 30 or if a dose of the precursor by itself still deposits over a quarter as much after 200 to 1,900 s of it, on the shared steps, which lack any traps or routes that this cycle's add. That deposit may then still be changing, by tenfold or more. What one reactant deposits otherwise is named at about that share, and etching is a net loss of the metal. Such rates assume an endless supply of gas. Self-limited growth needn't be saturated, since the cycle may clear the residues that stop a reactant by itself. A window is where growth is self-limited, the metal's share of the deposit is within 9 at.% of the film's, the precursor doesn't go on depositing with its residues, and no foreign solid is named. One is named only if it's favoured at the end of every dose (in unlimited growth, of the precursor's), among the elements and the incomplete set of compounds, nearly all binary, that were calculated. The face also has to hold over one atom a nm² of each of its foreign elements, even if only in whole ligands, so a solid may be favoured within a window too. Of several, the one that gains most for each of its atoms is named, though another may be more stable. Where the cycles swing, and no solid passes that test in all of them, one that passes it in over half of them is named. All four functionals put every checked deposition from a halide, a carbonyl or RuO4 too far uphill, by about half of its enthalpy's mean size, so a lack of growth, or etching, may be false even where they agree.", "doubt": "With no Hubbard U, rev-vdW-DF2 forms CoO from its elements with a static energy of -1.58 eV, 32% less in size than r²SCAN+rVV10's -2.33, so it may miss an oxide. The precursor's carbon has no sink in the model's main runs, so any that stays shuts the face, and limits the growth by assumption. A lack of deposition by the precursor alone, or a window's upper end, is therefore no sign that it's stable. In the other limit, if its carbon can also become graphite with no barrier, which may be too easy, the precursor alone first goes on depositing at 225 °C in rev-vdW-DF2. Only bare C atoms and chains become graphite, so any other fragments can jam the face, and delay that by over 100 K. At 275 °C in optB88-vdW the cycles don't settle, but swing, and their mean is given. Such swings need the model's uniform layer, and may not be real. Whether rev-vdW-DF2 has a window rests on which adsorbates are assumed to crowd each other.", "rev-vdW-DF2": {"outcomes": {"50 to 200 °C": "no growth of Co, with solid C favoured", "225 to 250 °C": "self-limited growth, with solid C favoured", "275 to 650 °C": "self-limited growth"}, "°C": [100, 150, 200, 250, 300, 350, 400], "Co in a cycle": [0, 0, 0.0062, 2.4, 3.6, 3.8, 3.7], "Co from the precursor alone, with no sink for its carbon": [0, 0, 0, 0, 0, 0, 0], "Co from the precursor alone, if its residues can form solids, and its carbon graphite, with no barrier": [0, 0, 0.018, 4.1, 6.5, 16, 150], "still_changing_in_the_last_cycle": "200 °C", "where_the_layer_swings_from_cycle_to_cycle_so_that_the_last_ones'_mean_is_given": "250 °C", "C left in broken ligands by its first dose": [9.5, 17, 17, 17, 16, 16, 16], "at_200_°C_where_the_cycles_give_no_growth": {"left_on_each_nm2": {"O*": 11, "CCHCC*": 4.1, "C*": 0.2, "CHCCHC*": 0.089}, "most_limiting_step": "N2O* → N2* + O*, in the dose and purge of N2O. Its barrier on the bare face is 0.04 eV. Made ten times faster both ways, it raises the growth a few cycles later from 0.0053 to 0.14, the most of 1 tried that pile up no residue. Over the last 20 of 200 more cycles the mean growth is 0.14 with that haste, and 0.0017 without."}}, "r²SCAN+rVV10": {"outcomes": {"50 to 225 °C": "no growth of Co, with solid C favoured", "250 to 275 °C": "self-limited growth, with solid C favoured", "300 to 650 °C": "self-limited growth"}, "°C": [100, 150, 200, 250, 300, 350, 400], "Co in a cycle": [0, 0, 0, 0.99, 6.0, 4.3, 3.7], "Co from the precursor alone, with no sink for its carbon": [0, 0, 0, 0, 0, 0, 0], "Co from the precursor alone, if its residues can form solids, and its carbon graphite, with no barrier": [0, 0, 0, 0.029, 6.4, 10, 55], "C left in broken ligands by its first dose": [11, 18, 18, 18, 17, 17, 17], "at_225_°C_where_the_cycles_give_no_growth": {"left_on_each_nm2": {"O*": 7.1, "CCHCC*": 4.1, "C*": 0.25, "C2*": 0.13}, "most_limiting_step": "N2O* → N2* + O*, in the dose and purge of N2O. Its barrier on the bare face is 0.00 eV. Made ten times faster both ways, it raises the growth a few cycles later from 0.13 to 0.71, the most of 29 tried that pile up no residue. Over the last 20 of 200 more cycles the mean growth is 0.71 with that haste, and 0.13 without."}}, "optB88-vdW": {"outcomes": {"50 to 225 °C": "no growth of Co, with solid C favoured", "250 °C": "self-limited growth, with solid C favoured", "275 °C": "self-limited growth", "300 to 325 °C": "self-limited growth, with solid Co3O4 favoured", "350 to 650 °C": "self-limited growth"}, "°C": [100, 150, 200, 250, 300, 350, 400], "Co in a cycle": [0, 0, 0, 1.2, 3.8, 4.0, 4.0], "Co from the precursor alone, with no sink for its carbon": [0, 0, 0, 0, 0, 0, 0], "Co from the precursor alone, if its residues can form solids, and its carbon graphite, with no barrier": [0, 0, 0, 0.14, 4.4, 17, 150], "where_the_layer_swings_from_cycle_to_cycle_so_that_the_last_ones'_mean_is_given": "275 °C", "C left in broken ligands by its first dose": [10, 17, 17, 17, 17, 16, 16], "at_225_°C_where_the_cycles_give_no_growth": {"left_on_each_nm2": {"O*": 11, "CCHCC*": 2.7, "CCHCHCHC*": 0.98, "CoO(Cp)*": 0.14}, "most_limiting_step": "CHC* → C2* + H*, in the dose and purge of N2O. Its barrier on the bare face is 1.25 eV. Made ten times faster both ways, it raises the growth a few cycles later from 0.019 to 0.05, the most of 32 tried that pile up no residue. Over the last 20 of 200 more cycles the mean growth is 0.12 with that haste, and 0.013 without."}}, "RPBE": {"outcomes": {"50 to 75 °C": "no growth of Co", "100 to 325 °C": "no growth of Co, with solid C favoured", "350 to 450 °C": "self-limited growth, with solid C favoured", "475 to 650 °C": "self-limited growth"}, "°C": [100, 150, 200, 250, 300, 350, 400], "Co in a cycle": [0, 0, 0, 0, 0.022, 0.23, 0.84], "Co from the precursor alone, with no sink for its carbon": [0, 0.023, 0.014, 0.015, 0, 0, 0], "Co from the precursor alone, if its residues can form solids, and its carbon graphite, with no barrier": [0, 0.023, 0.014, 0.079, 0.82, 3.6, 32], "still_changing_in_the_last_cycle": "175 to 225 °C", "C left in broken ligands by its first dose": [0.02, 1.2, 10, 8.2, 7.4, 8.8, 9.8], "at_325_°C_where_the_cycles_give_no_growth": {"left_on_each_nm2": {"O*": 4.7, "CCHCC*": 3.3, "C*": 1.5, "C2*": 0.33}, "most_limiting_step": "C2* + O* → CCO*, in the dose and purge of N2O. Its barrier on the bare face is 1.84 eV. Made ten times faster both ways, it raises the growth a few cycles later from 0.069 to 0.2, the most of 21 tried that pile up no residue. Over the last 20 of 200 more cycles the mean growth is 0.2 with that haste, and 0.069 without."}}, "rev-vdW-DF2, if every adsorbate crowds every other": {"50 to 275 °C": "no growth of Co, with solid C favoured", "300 to 350 °C": "self-limited growth, with solid C favoured", "375 to 625 °C": "no growth of Co, with solid Co3O4 favoured", "650 °C": "self-limited growth"}}, "one_simulated_cycle": {"about": "Cycle 4 of rev-vdW-DF2's simulation at 350 °C, on each nm². Only the largest amounts are given.", "doses": [{"dose": "CoCp(CO)2", "gases_given_off_less_taken_up": {"H2(g)": 7.3, "CO(g)": 4.9, "CO2(g)": 4.4, "CoCp(CO)2(g)": -3.8, "HCN(g)": 0.35, "C2H2(g)": 0.12, "CpH(g)": 0.11}, "left_after_its_purge": {"C*": 4.8, "O*": 4.7, "CCHCC*": 2.9}}, {"dose": "N2O", "gases_given_off_less_taken_up": {"N2O(g)": -38, "N2(g)": 38, "CO2(g)": 16, "H2(g)": 1.4, "CO(g)": 0.23, "H2O(g)": 0.019, "NO(g)": 0.014}, "left_after_its_purge": {"O*": 11, "CN*": 0.35}}]}, "simulated_window_up_to_400_°C": {"rev-vdW-DF2": "275 to 400 °C", "r²SCAN+rVV10": "300 to 400 °C", "optB88-vdW": "275 and 350 to 400 °C", "RPBE": "none", "agreement": "The functionals disagree on whether there is one.", "rev-vdW-DF2, if every adsorbate crowds every other": "none", "what the precursor's own deposition leaves of each window if its carbon can also become graphite with no barrier": {"rev-vdW-DF2": "none", "r²SCAN+rVV10": "none", "optB88-vdW": "none"}, "caveat": "Within rev-vdW-DF2's window, a long dose of the precursor by itself favours solid C. It might go on decomposing on that solid, which the model can't show, so a real window may end far lower.", "solids_within_a_cycle": "At 350 °C rev-vdW-DF2 favours solid C after CoCp(CO)2, by 0.97 eV an atom; and Co3O4 after N2O, by 0.19 eV an atom. The model keeps such atoms on top, for another dose to remove, so a real film may be less pure, or that solid.", "self-limited growth, without the window's other conditions": {"rev-vdW-DF2": "225 to 400 °C", "r²SCAN+rVV10": "250 to 400 °C", "optB88-vdW": "250 to 400 °C", "RPBE": "350 to 400 °C"}}}